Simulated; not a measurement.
{"formula": "InAs", "space_group": "F-43m", "property": "relaxed structure and ground state", "method": {"name": "revPBE", "program": "dft", "in_general": "The crystal is relaxed with density functional theory in a plane-wave PAW code, using revPBE, a GGA functional, with spin. DFT starts from a learned potential's guess (PET-MAD or PET-OMat) where that lies near the starting structure, and from the starting structure too where the guess goes far. A few collinear magnetic orders are tried wherever a moment survives, and the relaxation keeps the starting symmetry unless such an order lowers it. All this is at 0 K, for perfectly ordered crystals, without zero-point energy, spin–orbit coupling, a Hubbard U or long-range dispersion forces."}, "values": {"volume_Å3_per_atom": 30.31, "density_g_per_cm3": 5.2, "formation_energy_eV_per_atom": -0.232, "band_gap_eV": 0.0, "magnetic_order": "none"}, "structure": {"cell": {"a": 6.235}, "sites": [["In", "4a", 0, 0, 0], ["As", "4c", 0.25, 0.25, 0.25]], "relaxed_in": "revPBE", "starting_structure": "a measured one from the Crystallography Open Database", "before_relaxation": {"space_group": "F-43m", "cell": {"a": 6.048}, "sites": [["In", "4a", 0, 0, 0], ["As", "4c", 0.25, 0.25, 0.25]]}}, "measured": ["Measured at an unlisted temperature: a = 6.048 Å (Iandelli, Gazzetta Chimica Italiana 71, 58, 1941; COD 1537448). Cells that old were often given in kX units, and so may be 0.2% too short. The relaxed volume is 9.6% larger."], "notes_on_the_results": {"notes": ["Relaxed InAs: space group F-43m, 2 atoms in the primitive cell, 30.31 Å³ per atom, 5.20 g/cm³", "Neighbours: In has 4 As at 2.70 Å [InAs₄ tetrahedron]. As has 4 In at 2.70 Å.", "Formation energy: −0.232 eV per atom, from tetragonal In (space group I4/mmm) and grey As (space group R-3m).", "Magnetism: no moments survive from a start with parallel spins.", "Band gap (revPBE): none, or under 0.05 eV, as the valence and conduction bands touch or nearly do. The density of states at the Fermi level, averaged over about 0.1 eV, is under 0.02 per eV per atom."]}, "run_times": {"this_calculation": ["The learned potential PET-MAD, first guess at the structure, which DFT may not use (2 atoms): 10 s on 4 vCPUs (AMD EPYC).", "revPBE single point, 3 runs (2 atoms): from 2 s (1,024 k-points, light settings) to 5 s (6×6×6 k-mesh, spin-polarised) on 4 vCPUs (Intel Xeon), summing to 10 s.", "revPBE relaxation, 2 runs (2 atoms): 33 s (15×15×15 k-mesh, 3 steps) and 38 s (12×12×12 k-mesh, 5 steps) on 4 vCPUs (Intel Xeon).", "revPBE single point with band energies, 3 runs (2 atoms, 9×9×9 k-mesh): from 4 s (bands at 132 k-points) to 8 s (bands at 376 k-points) on 4 vCPUs (Intel Xeon), summing to 16 s.", "Together these used 7.1 vCPU-minutes."]}}